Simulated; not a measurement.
{"material": "amorphous SiO₂/largely crystalline HfO₂ with an oxide layer of 75% Ti and 25% Tb", "family": "dipole layers between amorphous silica and largely crystalline hafnia", "design": {"dopant": "Tb", "codopant": "Ti", "share": 75}, "added_cations_1e14_per_cm2": {"Tb": 1.81, "Ti": 5.44}, "method": "Learned potentials made this structure. NEP89 quenched the two films, and PET-MAD relaxed them, and then, with every mass set to 25 u, melted the middle of the stack at 5000 K, held it at 3200 K for 4.5 ps, cooled it to 1400 K in 9 ps and then to 100 K, and relaxed it. r²SCAN in our DFT code at 500 eV (PAW, Γ point, dipole correction) then relaxed it for up to 12 steps, towards 0.12 eV/Å. Atoms tagged 0 stayed where the potentials put them, and those tagged 2 moved as one body. The undoped stacks' and crystalline oxides' values were calculated beforehand in our DFT code, with the same PAW files. A threshold shift is the vacuum step of a blank, which is the same stack with a layer of HfO₂, less this stack's. The learned potential is poor for open 4f shells, so it melted Y in place of Tb, and only the DFT relaxation tells the two apart. There Tb is trivalent, with its 4f electrons held in the core, so their levels are left out of the gap.", "check_against_measurements": "This method missed its check: for six elements, differences between mean shifts were 0.32 V off, where 0.25 was allowed and predicting no change gives 0.44. That supports a large change's direction, and not its size. The other quantities are unchecked. No measured shift was compared for Tb. Measured with Ti alone, in other stacks: about +0.25 V for 1 nm of its oxide (Maeng et al., Applied Physics Letters 96, 082905, 2010).", "limits": "There is no silicon channel, gate metal or fixed charge, and the layer was put at the interface by hand. The potentials have no explicit long-range electrostatics. PET-MAD's energies favour large dipoles more than r²SCAN's do, so it probably exaggerates differences between layers. The slab's free faces can set its gap. The melt's height is fixed by an assumed volume for each oxide, which the added thickness mostly repeats.", "note": "This is one small glass. Its step scatters from glass to glass by 0.6 to 1.2 V, depending on the layer, so only the mean of many is a prediction. A state's shares are as our DFT code divides it among the atoms, and another division would give other shares.", "caution": "Some of these results are doubtful; see the notes after them.", "zero_of_the_shifts": "The blank only adds HfO₂ to HfO₂, which should shift nothing, yet its vacuum step lies 0.26 ± 0.05 V from that of the stack with no layer, for an unknown cause. So the zero of these shifts is unsure by about that much, and those from the blank were mostly more negative than the measured ones. This layer's mean shift is negative from the blank and positive from the stack with no layer, so the calculation doesn't show which way it moves a threshold.", "threshold_shift_of_all_cells_V": {"mean": -0.127, "standard_error": 0.06, "cells": 128, "mean_from_the_stack_with_no_layer": 0.138}, "r2SCAN": {"vacuum_step_hafnia_less_silica_eV": -0.888, "slab_gap_eV": 3.339, "highest_filled_state_shares": {"O": 0.95, "Si": 0.0, "Hf": 0.05, "Ti": 0.0, "Tb": 0.0}, "lowest_empty_state_shares": {"O": 0.2, "Si": 0.01, "Hf": 0.01, "Ti": 0.77, "Tb": 0.01}, "threshold_shift_V": -0.705, "largest_force_left_eV_per_angstrom": 0.083, "dopants": {"Tb": {"effective_coordination_number": 4.89, "oxygen_bond_angstrom": 2.284, "share_of_its_oxygens_on_Si": 0.27, "share_of_its_oxygens_on_Hf": 0.55}, "Ti": {"effective_coordination_number": 4.72, "oxygen_bond_angstrom": 1.889, "share_of_its_oxygens_on_Si": 0.24, "share_of_its_oxygens_on_Hf": 0.64}}, "Si_O_Si_bridges": 43, "oxygens_on_one_Si": 10, "O_O_bonds": 0}, "structure_from_the_learned_potentials": {"cell_angstrom": [10.5, 10.5, 29.0], "elements": "O O O Si O O Si O O Si Si Si O O Si Si O Si O Si O Si Si Si O O Si O Si O O O Si Si O O Si O O Si O O Si O O O O O O O O O O Si O Si Si O O Si O O O O O O O O Si O O O O O O O Hf Hf Hf Hf Hf Hf O Hf O Hf O O O O Hf O Hf O O O Hf O O Hf O O O O O O Hf Hf O O O O Hf Hf O O O O O O O O O O Hf O O O O O Hf Hf Hf Hf O Hf O Hf O O O O O Hf O Ti O Ti Tb O Ti O Ti Tb Ti O O Ti O O O O O O O O O", "tags": "10010000100000111011110111110010001010000100001011110011000110000111010121122221211111121222112222112211111121212121211121222121221122221212122111111111111111111111111", "positions_angstrom": [[4.351, 4.241, 11.482], [1.394, 6.51, 7.498], [8.62, 4.161, 5.24], [0.537, 6.547, 11.134], [8.257, 10.079, 8.78], [5.277, 7.773, 5.712], [3.845, 8.242, 6.28], [9.301, 0.424, 6.679], [5.11, 8.338, 10.19], [4.896, 7.31, 8.991], [1.675, 0.043, 8.866], [8.517, 4.153, 8.368], [9.757, 8.275, 7.412], [2.667, 0.768, 7.829], [8.481, 10.205, 10.406], [7.969, 2.061, 12.268], [8.398, 1.224, 13.576], [6.628, 7.547, 6.566], [4.176, 6.074, 9.754], [3.544, 0.966, 11.032], [6.232, 3.05, 9.824], [1.503, 8.821, 16.184], [4.367, 3.67, 6.283], [5.74, 9.26, 11.324], [9.924, 9.735, 11.036], [9.702, 5.846, 11.868], [8.522, 4.801, 11.386], [0.784, 7.783, 12.198], [2.022, 5.938, 6.115], [6.277, 7.185, 8.133], [7.332, 9.301, 11.085], [3.202, 4.806, 6.149], [3.911, 0.792, 6.818], [8.727, 9.536, 7.33], [6.906, 5.006, 11.614], [3.847, 7.892, 7.884], [0.147, 9.3, 12.455], [3.892, 2.138, 5.86], [4.679, 3.568, 7.872], [0.535, 7.675, 8.218], [0.061, 2.708, 6.409], [8.894, 3.402, 12.11], [7.195, 4.681, 5.911], [7.486, 8.92, 6.498], [1.434, 8.998, 8.462], [0.747, 5.16, 5.398], [9.484, 9.013, 13.595], [3.81, 9.864, 6.038], [0.103, 7.092, 9.68], [8.21, 1.209, 10.915], [10.496, 8.268, 16.049], [6.408, 2.584, 12.369], [7.202, 4.192, 7.449], [10.064, 4.243, 6.06], [5.593, 8.721, 12.84], [3.507, 5.629, 11.187], [5.148, 2.332, 8.801], [7.341, 6.294, 5.85], [0.371, 0.977, 8.665], [5.884, 3.733, 11.311], [2.326, 0.087, 10.352], [2.702, 7.331, 5.526], [9.688, 4.899, 7.511], [8.979, 2.593, 8.485], [5.714, 4.137, 5.433], [1.852, 5.582, 10.989], [3.094, 1.482, 12.491], [8.591, 4.852, 9.785], [9.943, 1.676, 7.533], [3.646, 6.544, 12.508], [5.21, 1.019, 7.814], [1.201, 10.3, 13.14], [9.928, 0.747, 23.76], [1.854, 8.934, 17.82], [10.03, 9.498, 19.812], [1.179, 3.141, 21.744], [2.931, 4.558, 22.225], [1.179, 1.895, 23.331], [8.184, 7.14, 23.335], [9.868, 5.461, 18.331], [6.431, 4.559, 22.224], [8.047, 2.853, 19.637], [6.347, 4.29, 20.014], [8.224, 8.131, 19.597], [2.466, 2.478, 15.163], [1.113, 2.694, 19.606], [6.418, 9.547, 20.138], [8.19, 8.389, 21.752], [4.391, 3.917, 18.1], [1.18, 5.668, 21.944], [9.932, 9.804, 22.238], [1.182, 8.39, 21.751], [3.026, 5.472, 18.503], [2.945, 1.675, 19.82], [9.935, 8.436, 23.714], [2.93, 8.438, 23.708], [8.18, 1.893, 23.33], [2.928, 3.19, 23.7], [8.131, 6.676, 18.056], [3.303, 6.266, 14.445], [9.929, 3.189, 23.705], [4.679, 0.42, 21.941], [7.826, 1.46, 18.089], [7.932, 9.533, 18.171], [4.827, 9.453, 18.179], [1.233, 6.416, 18.223], [4.634, 2.768, 19.672], [1.346, 4.096, 15.857], [4.682, 5.672, 21.936], [4.773, 1.386, 17.935], [6.428, 3.189, 23.695], [6.326, 1.64, 19.985], [2.928, 9.806, 22.234], [4.772, 8.043, 19.64], [2.935, 5.995, 23.753], [9.549, 0.464, 16.145], [8.182, 0.416, 21.945], [10.035, 4.246, 20.028], [9.767, 1.75, 19.722], [2.874, 4.235, 20.109], [2.93, 0.75, 23.756], [9.917, 6.98, 19.806], [1.178, 0.418, 21.946], [4.677, 3.146, 21.741], [6.43, 9.807, 22.233], [8.14, 4.247, 18.258], [6.432, 5.996, 23.752], [1.438, 5.378, 14.276], [8.186, 3.14, 21.743], [8.183, 5.669, 21.941], [9.596, 0.356, 18.199], [3.007, 0.172, 18.383], [4.678, 1.896, 23.325], [4.683, 7.142, 23.331], [9.931, 5.994, 23.757], [9.932, 4.556, 22.229], [6.292, 4.97, 16.636], [1.182, 7.141, 23.336], [7.016, 9.76, 15.17], [6.433, 8.438, 23.705], [2.902, 9.544, 20.064], [4.681, 8.394, 21.749], [6.428, 0.749, 23.754], [1.219, 8.006, 19.599], [7.904, 6.244, 14.455], [5.416, 9.18, 14.553], [2.994, 7.001, 19.924], [6.31, 5.934, 15.108], [4.634, 3.388, 16.085], [3.05, 5.052, 16.289], [6.368, 0.236, 18.638], [3.948, 2.047, 9.893], [2.533, 0.773, 14.17], [10.014, 6.709, 14.604], [6.627, 5.576, 18.508], [2.452, 7.814, 15.325], [4.943, 0.146, 11.227], [8.701, 10.337, 14.736], [4.954, 4.852, 14.412], [5.12, 7.409, 15.163], [4.829, 6.464, 18.27], [1.246, 3.841, 17.934], [4.211, 0.036, 14.541], [10.136, 5.123, 16.241], [1.122, 1.04, 18.232], [6.54, 6.985, 19.919], [1.923, 10.338, 15.762]]}, "structure_after_r2SCAN": {"cell_angstrom": [10.5, 10.5, 29.0], "elements": "O O O Si O O Si O O Si Si Si O O Si Si O Si O Si O Si Si Si O O Si O Si O O O Si Si O O Si O O Si O O Si O O O O O O O O O O Si O Si Si O O Si O O O O O O O O Si O O O O O O O Hf Hf Hf Hf Hf Hf O Hf O Hf O O O O Hf O Hf O O O Hf O O Hf O O O O O O Hf Hf O O O O Hf Hf O O O O O O O O O O Hf O O O O O Hf Hf Hf Hf O Hf O Hf O O O O O Hf O Ti O Ti Tb O Ti O Ti Tb Ti O O Ti O O O O O O O O O", "tags": "10010000100000111011110111110010001010000100001011110011000110000111010121122221211111121222112222112211111121212121211121222121221122221212122111111111111111111111111", "positions_angstrom": [[4.284, 4.191, 11.35], [1.394, 6.51, 7.498], [8.62, 4.161, 5.24], [0.51, 6.476, 11.056], [8.257, 10.079, 8.78], [5.277, 7.773, 5.712], [3.845, 8.242, 6.28], [9.301, 0.424, 6.679], [5.107, 8.251, 10.242], [4.896, 7.31, 8.991], [1.675, 0.043, 8.866], [8.517, 4.153, 8.368], [9.757, 8.275, 7.412], [2.667, 0.768, 7.829], [8.467, 10.183, 10.39], [7.869, 2.029, 12.234], [8.221, 1.17, 13.54], [6.628, 7.547, 6.566], [4.158, 6.017, 9.619], [3.593, 0.896, 10.981], [6.245, 3.034, 9.8], [1.459, 8.578, 15.887], [4.367, 3.67, 6.283], [5.766, 9.201, 11.335], [9.946, 9.737, 10.937], [9.69, 5.786, 11.837], [8.46, 4.778, 11.381], [0.762, 7.713, 12.108], [2.022, 5.938, 6.115], [6.277, 7.185, 8.133], [7.354, 9.239, 11.073], [3.202, 4.806, 6.149], [3.911, 0.792, 6.818], [8.727, 9.536, 7.33], [6.842, 4.999, 11.555], [3.847, 7.892, 7.884], [0.096, 9.215, 12.353], [3.892, 2.138, 5.86], [4.679, 3.568, 7.872], [0.535, 7.675, 8.218], [0.061, 2.708, 6.409], [8.805, 3.372, 12.111], [7.195, 4.681, 5.911], [7.486, 8.92, 6.498], [1.434, 8.998, 8.462], [0.747, 5.16, 5.398], [9.346, 8.925, 13.373], [3.81, 9.864, 6.038], [0.039, 7.065, 9.638], [8.156, 1.181, 10.893], [10.441, 8.102, 15.713], [6.315, 2.571, 12.326], [7.202, 4.192, 7.449], [10.064, 4.243, 6.06], [5.598, 8.67, 12.842], [3.458, 5.573, 11.021], [5.148, 2.332, 8.801], [7.341, 6.294, 5.85], [0.371, 0.977, 8.665], [5.828, 3.725, 11.26], [2.358, 0.036, 10.33], [2.702, 7.331, 5.526], [9.688, 4.899, 7.511], [8.979, 2.593, 8.485], [5.714, 4.137, 5.433], [1.803, 5.507, 10.84], [3.131, 1.374, 12.439], [8.582, 4.84, 9.786], [9.943, 1.676, 7.533], [3.618, 6.534, 12.295], [5.21, 1.019, 7.814], [1.151, 10.171, 13.092], [9.854, 0.288, 23.325], [1.792, 8.502, 17.498], [9.955, 9.058, 19.446], [1.105, 2.681, 21.309], [2.857, 4.099, 21.79], [1.105, 1.436, 22.897], [8.11, 6.681, 22.9], [9.788, 5.053, 17.947], [6.357, 4.1, 21.79], [7.959, 2.424, 19.214], [6.254, 3.841, 19.577], [8.141, 7.701, 19.175], [2.393, 2.238, 14.913], [1.05, 2.277, 19.191], [6.323, 9.094, 19.688], [8.116, 7.93, 21.318], [4.302, 3.487, 17.653], [1.106, 5.209, 21.51], [9.858, 9.345, 21.803], [1.108, 7.93, 21.317], [2.961, 5.05, 18.106], [2.888, 1.247, 19.38], [9.861, 7.977, 23.28], [2.856, 7.979, 23.273], [8.106, 1.434, 22.895], [2.854, 2.731, 23.265], [8.046, 6.276, 17.625], [3.26, 6.072, 14.187], [9.855, 2.73, 23.27], [4.605, -0.04, 21.506], [7.759, 1.046, 17.681], [7.898, 9.119, 17.771], [4.765, 9.009, 17.683], [1.164, 5.998, 17.813], [4.564, 2.331, 19.231], [1.258, 3.866, 15.48], [4.608, 5.213, 21.502], [4.738, 0.956, 17.537], [6.354, 2.73, 23.261], [6.257, 1.189, 19.578], [2.854, 9.347, 21.799], [4.677, 7.636, 19.197], [2.861, 5.536, 23.318], [9.586, 0.243, 15.834], [8.108, -0.043, 21.511], [9.979, 3.815, 19.609], [9.676, 1.335, 19.36], [2.796, 3.777, 19.677], [2.856, 0.29, 23.321], [9.832, 6.544, 19.394], [1.104, -0.042, 21.512], [4.603, 2.687, 21.307], [6.356, 9.348, 21.799], [8.073, 3.845, 17.858], [6.358, 5.537, 23.318], [1.406, 5.19, 13.93], [8.112, 2.681, 21.309], [8.109, 5.21, 21.506], [9.544, -0.056, 17.881], [2.943, -0.23, 17.934], [4.604, 1.436, 22.891], [4.609, 6.683, 22.897], [9.857, 5.535, 23.323], [9.858, 4.096, 21.795], [6.249, 4.583, 16.225], [1.108, 6.682, 22.901], [6.919, 9.598, 15.176], [6.359, 7.979, 23.27], [2.888, 9.096, 19.634], [4.607, 7.935, 21.314], [6.354, 0.29, 23.319], [1.156, 7.55, 19.215], [7.831, 6.037, 14.108], [5.334, 9.012, 14.578], [2.926, 6.549, 19.528], [6.248, 5.703, 14.802], [4.605, 3.058, 15.614], [2.989, 4.772, 15.914], [6.301, -0.178, 18.206], [3.955, 2.019, 9.88], [2.534, 0.584, 14.041], [9.948, 6.499, 14.295], [6.553, 5.166, 18.113], [2.394, 7.653, 14.95], [5.002, 0.098, 11.155], [8.563, 10.178, 14.559], [4.899, 4.673, 14.043], [5.064, 7.162, 14.996], [4.756, 6.045, 17.86], [1.154, 3.445, 17.505], [4.259, -0.017, 14.483], [10.042, 4.855, 15.844], [1.028, 0.613, 17.912], [6.462, 6.541, 19.505], [2.05, 10.1, 15.697]]}, "notes_on_the_results": {"known_limit": "Where our DFT code holds a lanthanide's 4f shell in the core, it uses pslibrary's PAW files with an added f projector. That projector was set by agreement with VASP, so a repeat in VASP isn't wholly independent. "}, "run_times": ["melt and quench of 2 cells with the learned potential PET-MAD, 64 runs (167 atoms): 2,082 to 5,155 s each on 4 vCPUs (AMD EPYC, Intel Xeon).", "r²SCAN relaxation in our DFT code, 128 runs (167 atoms): 120 to 1,335 s each on 16 vCPUs (AMD EPYC, Intel Xeon).", "HSE06 single point in our DFT code, 4 runs (167 atoms): 457 to 1,070 s each on 16 vCPUs (AMD EPYC, Intel Xeon)."]}